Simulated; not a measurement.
{"formula": "KGe2V3O9", "space_group": "P6_3/mmc", "property": "orbital make-up of the electronic states", "method": {"name": "r²SCAN+U (U = 1 eV on V), with Löwdin's projections of the states", "program": "our DFT code", "known_error": "In our tests on eleven compounds of Cr to Ni, VASP's U, which acts on other orbitals than our DFT code's, gave the d states 1 to 9 points more of the valence edge, in one made the lowest empty state another band's, and moved the d states' centre up by up to 0.4 eV and the anion's p down by up to 0.6 in the five where those were compared, while another choice of orbitals often changes a share by 10 to 60% of itself."}, "notes": ["Our DFT code projects the states on free atoms' orbitals, made orthogonal by Löwdin's method, and our own script averages over energy, so counts and shares are approximate.", "A shell's centre is the mean energy of the middle 80% of its filled states, over all its element's atoms, and its marks are the means around their 10% and 90% points. Its count includes its share of the bonds, so a formally empty shell has one too.", "What a shell has below the lowest energy that is counted, as in the 2s bands of N, O and F, is left out, so its count can be short.", "Energies are from the valence-band top, and states are counted down to −12 eV, or −17 for K 3p and Ge 4s. A shell may have gaps between its marks, so its centre is a mean and needn't be a level. Weight in a distant band can pull a mark far out, and the centre too.", "The U lowers the filled states of the shell that it acts on and raises the empty ones, so these figures depend on its size.", "The shares of the highest filled and the lowest empty state are means over any states that are degenerate with them. Those within 0.3 eV can differ, since a flatter band nearby can outweigh that state.", "The rest of the states lies in shells that aren't named, such as most elements' outer s, or in no orbital, as between the atoms. Most metals' empty p shells aren't projected on, so their neighbours' counts and shares take in part of that weight.", "The remaining notes are on the crystal's structure and ground state.", "In our tests on oxides, the gap in r²SCAN with a U missed measured ones by 0.5 eV on average, and was about as often too wide as too narrow.", "r²SCAN+U can choose the wrong magnetic order, or give one to a crystal that really has none."], "caution": "The crystal's structure or ground state is in some doubt; see the notes after the results.", "structure": {"cell": {"a": 5.883, "c": 13.661}, "sites": [["K", "2c", "1/3", "2/3", 0.25], ["Ge", "4e", 0, 0, 0.1225], ["V", "6g", 0.5, 0, 0], ["O", "2b", 0, 0, 0.25], ["O", "4f", "1/3", "2/3", 0.5683], ["O", "12k", 0.1656, 0.3312, 0.0855]], "relaxed_in": "r²SCAN+U (U = 1 eV on V)", "starting_structure": "a calculated one from the Materials Project"}, "values": {"filled_shells": {"K 3p": {"electrons_per_atom": 6.0, "centre_eV": -13.42, "lower_mark_eV": -13.5, "upper_mark_eV": -13.3}, "Ge 4s": {"electrons_per_atom": 0.5, "centre_eV": -9.54, "lower_mark_eV": -10.6, "upper_mark_eV": -6.6}, "Ge 4p": {"electrons_per_atom": 1.0, "centre_eV": -6.5, "lower_mark_eV": -7.8, "upper_mark_eV": -4.3}, "V 3d": {"electrons_per_atom": 3.1, "centre_eV": -2.46, "lower_mark_eV": -6.0, "upper_mark_eV": -0.1}, "O 2p": {"electrons_per_atom": 5.0, "centre_eV": -4.58, "lower_mark_eV": -7.2, "upper_mark_eV": -3.0}}, "shares_within_0.3_eV_of_the_valence_band_top_percent": {"V 3d": 78, "O 2p": 20, "the rest": 1}, "shares_within_0.3_eV_of_the_conduction_band_bottom_percent": {"V 3d": 86, "O 2p": 11, "Ge 4p": 1, "the rest": 2}, "shares_of_the_highest_filled_state_percent": {"V 3d": 79, "O 2p": 19, "the rest": 1}, "shares_of_the_lowest_empty_state_percent": {"V 3d": 91, "O 2p": 7, "the rest": 1}}, "ground_state": {"method": "r²SCAN+U", "program": "our DFT code", "energy_above_hull_meV_per_atom": 0, "magnetic_order": "antiferromagnetic"}, "notes_on_the_results": {"notes": ["The highest energy at which K 3p holds most of the states is −13.31 eV, and the next band begins 2.50 eV above that.", "The remaining notes are on the crystal's structure and ground state.", "In its magnetic order, a distortion shifts atoms by up to 0.05 Å, which is averaged out in the structure that is given.", "The electrons with a U may settle in several states, and this is the lowest that a search found in this cell."]}, "run_times": {"this_property": ["Our DFT code, r²SCAN+U single point with density of states (60 atoms, 45 k-points, 240-point k-mesh for the density of states, spin-polarised): 18 min on 16 vCPUs (AMD EPYC)."]}}